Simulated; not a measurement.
{"material": "amorphous Si₆₁La₂₂Y₁₇ oxynitride with 37% N", "family": "silicate, aluminate and oxynitride glasses", "design": {"Al": 0, "Mg": 0, "Sr": 0, "La": 22, "Y": 17, "Sc": 0, "Ta": 0, "Ti": 0, "nitrogen": 37}, "nominal_atomic_percent": {"Si": 24.18, "La": 8.72, "Y": 6.74, "O": 38.03, "N": 22.34}, "method": "A learned potential (a NEP fitted to r²SCAN) cooled 16 melts of about 401 atoms from 3955 K at 7 K/ps in LAMMPS. Anions were kept from pairing in the melts, and any percentage of N in the name is of the anions. The densities and neighbours are the potential's, at 300 K, over the 16 that stayed amorphous. The mean coordination counts the anions around a cation, which lie within 3.2 Å of La, 2.1 Å of Si and 3 Å of Y, or 0.1 Å more for nitrogen. The neighbours are counted in the same way. The rest are means over small cells, which the potential quenched faster. r²SCAN in the DFT code relaxed the atoms without spin, in a cell whose volume the potential had set, and HSE06 was run on the result. A gap lies between a cell's highest filled and lowest empty levels at Γ, so tail and defect states count. The formation energy is from the elements' crystals and O₂ and N₂ molecules, with no correction. The quench is many orders of magnitude faster than any real melt's, and the glass has no hydrogen or pores, so a deposited film may be denser or lighter. This composition may crystallise, unmix or lose nitrogen when it is really melted.", "check_against_measurements": {"summary": "This method's density was compared with 56 measurements on bulk silicate, aluminate and oxynitride glasses, of which 23 were new after the potential's last refit. It was 4% low on average and 11% low at worst, in the only glass with Ta, and a change between two glasses was off by 3.7% (root mean square). Only one glass had Ti, and every one with nitrogen also had Mg, Sr, Sc, Y or La. The number density is the same quantity over the known mean mass, so it has the same errors. No deposited film was compared, and nor was any gap, formation energy or coordination number.", "properties": {"density": {"bar": "met", "least_change_taken_as_resolved": "8%"}, "number density": {"bar": "met", "least_change_taken_as_resolved": "8%"}}}, "density_g_per_cm3": {"mean": 4.178, "standard_error": 0.01}, "atoms_per_nm3": {"mean": 73.785, "standard_error": 0.15}, "mean_coordination": {"mean": 5.138, "standard_error": 0.013}, "formation_energy_ev_per_atom": {"mean": -2.515, "standard_error": 0.009}, "r2scan_gap_ev": {"mean": 3.229, "standard_error": 0.085}, "hse06_gap_ev": {"mean": 4.162, "standard_error": 0.095}, "each_glass_density_g_per_cm3": [4.208, 4.172, 4.202, 4.164, 4.104, 4.185, 4.199, 4.22, 4.178, 4.164, 4.131, 4.096, 4.243, 4.219, 4.178, 4.184], "neighbours": {"La": {"O": {"number": 5.055, "distance_angstrom": 2.591}, "N": {"number": 2.208, "distance_angstrom": 2.712}}, "Si": {"O": {"number": 1.959, "distance_angstrom": 1.658}, "N": {"number": 2.043, "distance_angstrom": 1.724}}, "Y": {"O": {"number": 4.424, "distance_angstrom": 2.37}, "N": {"number": 2.046, "distance_angstrom": 2.489}}}, "small_cells": {"asked": 6, "relaxed": 6, "with_hse06": 6, "whose_relaxation_ended_early": 0, "with_crystalline_order": 0}, "run_times": ["a learned potential's quench at 7 K/ps in LAMMPS, 4 melts to a run, 4 runs (399 to 401 atoms): 3,710 to 4,178 s each on 4 vCPUs (AMD EPYC).", "a learned potential's quench of 6 small cells in LAMMPS (81 atoms): 201 s on 4 vCPUs (AMD EPYC).", "r²SCAN relaxation, 6 runs (78 to 83 atoms): 38 to 90 s each on 16 vCPUs (Intel Xeon).", "r²SCAN single point, 6 runs (78 to 83 atoms): 6 to 16 s each on 16 vCPUs (AMD EPYC, Intel Xeon).", "HSE06 single point, 6 runs (78 to 83 atoms): 20 to 38 s each on 16 vCPUs (Intel Xeon)."]}